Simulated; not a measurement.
{"formula": "RbSbSe2", "space_group": "P-1", "property": "Mössbauer parameters", "of": {"nucleus": "121Sb"}, "method": {"name": "r²SCAN+rVV10", "program": "dft", "known_error": "In our tests its isomer shifts missed 16 measured ones by 0.5 mm/s on average, and its quadrupole couplings missed 83 measured ones of various elements, three of them Sb's, by 10% in the median."}, "notes": ["The parameters are for atoms at rest. Velocities are for the γ ray of 37.13 keV. The coupling is eQVzz, for the ground level's tabulated quadrupole moment Q of −543 mb (Stone, IAEA, INDC(NDS)-0833, 2021). A site's number counts its element's sites in the structure's order.", "The isomer shift is against InSb, from the density at the nucleus by a straight line that is fitted to the measured shifts of 16 sites. In our tests that line put InSb itself at +0.47 mm/s, and not at zero. How well it ranks similar crystals hasn't been tested.", "Spin–orbit coupling is left out, which can move the gradients at and beside Sb. In our tests it moved some heavy elements' by next to nothing, and Bi's in Bi₂Se₃ by over half.", "The remaining notes are on the crystal's structure and ground state.", "The gap in r²SCAN+rVV10 is typically 20 to 30% too narrow, by our tests."], "structure": {"cell": {"a": 6.632, "b": 6.69, "c": 12.632, "alpha": 101.14, "beta": 99.34, "gamma": 104.26}, "sites": [["Rb", "2i", 0.173, 0.4386, 0.348], ["Rb", "2i", 0.2152, 0.8919, 0.0784], ["Sb", "2i", 0.2787, 0.9845, 0.5845], ["Sb", "2i", 0.3003, 0.4121, 0.8478], ["Se", "2i", 0.2523, 0.0107, 0.818], ["Se", "2i", 0.2846, 0.3795, 0.6231], ["Se", "2i", 0.2979, 0.4218, 0.0925], ["Se", "2i", 0.3225, 0.9815, 0.3646]], "relaxed_in": "r²SCAN+rVV10", "starting_structure": "a calculated one from the Open Quantum Materials Database"}, "values": {"sites": {"Sb1": {"isomer_shift_mm_per_s": -4.12, "quadrupole_coupling_mm_per_s": 9.79, "Vzz_1e21_V_per_m2": -22.3, "asymmetry": 0.59, "Vzz_axis": "at 45° to its shortest bond (to Se)"}, "Sb2": {"isomer_shift_mm_per_s": -3.82, "quadrupole_coupling_mm_per_s": 10.2, "Vzz_1e21_V_per_m2": -23.3, "asymmetry": 0.72, "Vzz_axis": "at 50° to its shortest bond (to Se)"}}, "mean_isomer_shift_mm_per_s": -3.97}, "ground_state": {"method": "r²SCAN+rVV10", "program": "dft", "energy_above_hull_meV_per_atom": 0, "magnetic_order": "none"}, "notes_on_the_results": {"notes": ["By Löwdin's projections, Sb1's valence shell holds 1.81 s and 2.61 p electrons, of which the p orbital along the axis of Vzz holds 1.02 electrons, and the two across it 0.80 each on average; Sb2's valence shell holds 1.79 s and 2.64 p electrons, of which the p orbital along the axis of Vzz holds 1.04 electrons, and the two across it 0.80 each on average. These counts move charge from anions to cations, so they compare only between sites with like neighbours, and to about 0.03 electron. In our tests such counts followed large changes of a gradient, but not always those of about 10%. In a few test crystals an s electron was worth about −19 mm/s of shift, and a p electron +1."]}, "run_times": {"this_property": ["r²SCAN+rVV10 single point with electric field gradients (16 atoms, 84 k-points): 23 s on 16 vCPUs (AMD EPYC).", "r²SCAN+rVV10 single point (16 atoms, 84 k-points): 36 s on 16 vCPUs (AMD EPYC).", "Together these used 16 vCPU-minutes."]}}